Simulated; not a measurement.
{"film": "ZrSi2", "face": "ZrSi₂(021)", "precursor": "ZrF4", "co_reactants": ["SiHCl3", "H2"], "about": "A calculated cycle of thermal atomic layer deposition (ALD), in growth on one face of the film itself, so it says nothing of nucleation on another material. Its values are calculated, and use a measurement only where they say so. The precursor and the process may never have been tried, and volatility wasn't calculated. * marks an adsorbed species, (g) a gas and (s) a solid. Formulas show which atoms are joined, and no multiple bonds.", "caveat": "In rev-vdW-DF2's tests of this slab with Cl, CO and an adatom, a finer k-mesh than the energies' moved an energy of adsorption by up to 0.02 eV (1.3%), a wider cell (where the site was the same) by 0.03 eV (2.3%), and more held layers by 0.10 eV (7.1%), where the percentages are of those energies' mean size. By rev-vdW-DF2's static energies this ending would take up more Si even at the film's Si-poor limit, so a lone fragment here binds to a face that would probably be partly covered.", "series": ["Thermal ALD on ZrSi₂(021) with SiHCl3 and then H2, in which the metal's precursor changes", "Thermal ALD on ZrSi₂(021) from ZrF4, in which the co-reactant changes", "Thermal ALD from ZrF4 and SiHCl3 and then H2, in which the film or its face changes"], "conditions": "ZrF4 at 10 Pa for 2 s, then SiHCl3 at 100 Pa for 10 s, then H2 at 100 Pa for 10 s, each followed by 5 s in vacuum. Single ZrF4 units are in equilibrium with larger molecules, which are taken to land as such units with no barrier.", "method": {"slab": "The slab was cut from the crystal at rev-vdW-DF2's lattice (a = 3.698, b = 14.789, c = 3.674 Å), and is 8.9 Å thick, with its lowest 56% of atoms held and Si outermost. In rev-vdW-DF2 it had the lowest surface energy, by only 2.8%, of 36 endings of 9 low-index faces that aren't polar, each in its smallest cell, at chemical potentials midway between those of the film's equilibria with its two neighbouring solids.", "dft": "Plane-wave PAW DFT in our DFT code. Each adsorbed fragment and each step was calculated alone on a slab about 11 to 14 Å wide. Learned potentials proposed poses and paths, and rev-vdW-DF2 gave the structures and the adsorbates' harmonic vibrations. r²SCAN+rVV10, optB88-vdW and RPBE are single points on those. optB88-vdW is close kin to rev-vdW-DF2, so their agreement shows little. RPBE has no dispersion, and can leave a molecule unbound on those structures, which acts as a false barrier to its landing, so its kinetics means little for bulky precursors.", "network": "The steps were listed by rule: the loss of each ligand, the scissions of small fragments, chosen transfers of H and of ligands, and the ways to volatile products. A step outside that list may be faster. A metal complex or silane that any of our cycles doses is taken only in the pose in which it lands, even where a step makes it on the face. Some have a form that is lower by 0.2 to about 2 eV, so such a step can be far too slow.", "rates": "Harmonic transition-state theory, on the adsorbates' own modes less a saddle's lowest, with those under 50 cm⁻¹ raised to that, and ideal gases with their full entropy. There's no tunnelling, and equivalent paths count once. Diffusion and a molecule's landing in its adsorbed state are assumed to have no barrier. An atom joins or leaves a solid, with no barrier, as a bare adatom. On a flat face a lone one usually lies well above the solid, so the last ligand may leave more easily at a real step or island. A metal atom can also do so with one of the face's O, as at a kink, and in a further run with one halogen. Either can give etching, which may or may not be real. Where DFT's layers of a compound film's own elements, or of Al or Zn, gather into islands, atoms also pass straight between those and the solids, which can speed etching as well as growth, though a step's values are a lone adatom's. Other atoms first have to leave theirs.", "simulation": "Our own mean-field rate equations, with 15 sites a nm² and nothing fitted to measurements, ran from the clean face for up to 100 cycles. Residues can go on building up for thousands, so even a growth that isn't marked as still changing may later fall, or stop. By-products never return, one with a metal, Si or B but no C or H leaves no faster than its vapour pressure in that functional allows (where it isn't also a reactant, and the calculated solids and 100 Pa of O2 can make it up; RPBE's is often many powers of ten above the others', and can give false etching), and the face keeps its structure. In a cycle, residues stay on top and block the face, and a solid that their chemical potentials favour is only noted. The precursor was also run by itself, on the steps that all its cycles on this face share, and once more with its metal's carbides, nitrides, oxides and phosphides free to grow and one atomic layer of the film within reach. Any carbon of its own can also become graphite, with no barrier, in a third such run, and in no other. In those three its own O, and its N except on a nitride, are crowded as its other fragments are. No other solid has a surface of its own, so the model can miss the growth of an oxide that ends a real window. The cycles ended sooner only where they repeated exactly, or were very slow to integrate. Any others are marked as still changing if their deposit varied by over 5% plus 0.005 atoms a nm² in the last 30, unless they swing. A swing's mean can depend on the time steps. The metal and each calculated compound of the film's two elements can grow, with no barrier to nucleation or to mixing, though a bare metal atom reaches a compound only through its pure solid, and one atomic layer of the earlier film can react in each cycle, or in the whole of a reactant's run by itself. Many windows rest on that depth. Si or B that nothing takes up stays adsorbed, so its dose limits itself by assumption. Bare foreign adatoms that are under 1e-20 a site name no solid, unless the face also holds islands of them, or bare carbon chains.", "crowding": "A fragment's binding weakens as in DFT's layers of it, or of one with the same two or more atoms other than H, and steeply beyond the densest, which a small cell can make too sharp for a large ligand. Any other, and NH3, is raised by the layer's spreading pressure times its van der Waals footprint, and if it's volatile by at most its binding. Any attraction in DFT's layers is left out, unless single atoms gather into islands. A gas with a calculated vapour pressure counts as volatile above 1e-4 Pa, a sharp switch that can itself start or stop the growth. Only this cycle's own layers lend their curves, so another cycle on this face may crowd the same fragment differently. A molecule that may lie on top of the layer takes almost no room, so one that evaporates slowly can pile up past a layer. A metal complex's saddle is raised as its reactants are, and any other by the mean of its two sides. There are no hydrogen bonds between unlike species, so NH3 and H2O are hindered too much. In 5678 of our rev-vdW-DF2 calculations of a fragment or a saddle in a layer of another, made after this rule was chosen, the mean rise was 0.52 eV, and 0.80 eV by this rule, whose mean error was 0.50 eV (77% of the rises' mean size). 40% of those layers were of O, CO, Cl or F, and 75% on pure metals. A full layer can jam, since a step's products need their whole size in it, which can give a false lack of growth. Growth can be very sensitive to those sizes: making one residue 7% smaller cut one cycle's a hundredfold, and giving fragments that differ only in H their own sizes, in place of one, moved some onsets by over 200 K, in several functionals alike. The model also assumes that H crowds only H, that bare metal atoms crowd only each other, that a co-reactant's own O, N, halogen, Si, B, Al or Zn species crowd only each other (but for O beside a halide or oxide precursor), and that all the rest crowd each other. In DFT's layers those groups do crowd each other. The assumption stands in for a real layer's defects and for reactions on top of it, so the groups' amounts can add up to more than a real face holds. One further run has a single group."}, "checks_against_measurements": ["This model missed our pass mark against published processes (70% of each outcome right, and temperatures within 50 K, better than guessing their median and 75% in order). So did an earlier version, whose cases guided its changes. It ran at its own doses, on flat faces, and is fitted to no case, but wasn't built blind to any. Growth counted, self-limited or not, at any temperature that the paper tried, unless one foreign solid stayed favoured. The figures are rev-vdW-DF2's. Its new cases are too few for a pass. Of 6 processes that grew the metal, it grew it in 3, but all of those are just old cases with one more dose. In 6 that grew an oxide or a nitride, it grew no metal, but nothing else either. For 7 precursors, its temperatures of decomposition were a mean 219 K from the published ones (42% of the absolute temperature; +162 K with its sign), or 120 K (23%; +40 K) if their carbon can become graphite, against 85 K for guessing their median. Many of the published ones are only upper bounds, and one is disputed. On the old cases, which are no test of the changes, it grew the metal in 19 of the 24 that did (RPBE in 4, and rev-vdW-DF2 in 2 if every adsorbate crowds every other), and wrongly in 3 of the 11 that didn't. It was off by 78 K (16%; +58 K) in 18 lowest reported temperatures of growth, against 47 K for guessing, and by 267 K (50%; +255 K) in 8 of decomposition, or 126 K (24%; +37 K) with graphite, against 86 K. Temperatures outside 50 to 650 °C count as those ends, and without graphite 9 of the 15 precursors didn't decompose below 650 °C. Most of the processes that grew the metal burn the ligands of Ru, Rh or Ir, and none confirms the model's growth from a chloride, or of a silicide or an aluminide.", "The model also missed our pass mark on published processes for Co, Cu, Ni, Pt, W and four nitrides, with no silicide or aluminide among them. They were listed beforehand, but the model was then changed after runs on closely related cycles, and a few weren't calculated. In rev-vdW-DF2 it grew the metal in 13 of 15 that did (7 if every adsorbate crowds every other, and 4 in RPBE), though two of those were only a Cu precursor's own decomposition. The count stayed at 13 until more of nitrogen's steps were added, which made it 14, but that came after these results had been seen, so the gain is no test. It grew the metal in just 2 of 12 more that had been set aside as poorer tests. It grew a conducting nitride in 2 of 10 that did, and only from 450 °C. Of 28 that gave an oxide, another nitride or nothing, it wrongly grew the conductor in 11 (4 with that crowding), and nothing in 14. With O₂ or O₃ as the only co-reactant, all 12 processes of Co, Cu, Ni and W really gave oxides, but it gave the metal in 7. It was off by a mean 122 K (23% of the absolute temperature; +89 K with its sign) in 11 lowest reported temperatures of growth, most of all on the nitrides, against 79 K for guessing their median. In 11 temperatures of decomposition, many only bounds and none on Cu or Ni, it was off by 264 K (51%; +264 K), or 135 K (26%; +84 K) with graphite, against 66 K. Those figures count as 650 °C the 2 that didn't grow below that, and the 7 that didn't decompose (1 with graphite).", "Against the tabulated enthalpies of 26 whole reactions of 12 precursors (halides, carbonyls and RuO₄), for each molecule of precursor, the mean absolute error was 1.57 eV (47% of the mean size) in rev-vdW-DF2, 1.59 (47%) in r²SCAN+rVV10, 1.94 (57%) in optB88-vdW and 1.76 (52%) in RPBE. Every one was too far uphill in every method, so the methods' spread doesn't show this error. VASP repeated three of them in all but RPBE, and was a further 0.05 to 0.36 eV uphill (2% to 13% of the error). In rev-vdW-DF2, 93 differences between them of over 0.3 eV (5.1 on average) were 15% off, and 95% had the right sign. So rev-vdW-DF2 missed our pass mark (0.5 eV and 15%). For 3 that burn two precursors' ligands, the mean absolute error was 5.53 eV (8.9% of the mean size) in rev-vdW-DF2, 4.46 (7.1%) in r²SCAN+rVV10, 5.67 (9.1%) in optB88-vdW and 4.88 (7.8%) in RPBE. So rev-vdW-DF2 missed our pass mark (the same).", "Against 15 barriers of small molecules on Ru, Rh, Ir and NiAl, derived from measurements (three are those of functionals that match molecular beams, one of them RPBE), the mean absolute error was 0.41 eV (46% of the mean size) in rev-vdW-DF2, 0.50 (55%) in r²SCAN+rVV10, 0.35 (39%) in optB88-vdW and 0.16 (18%) in RPBE. On average rev-vdW-DF2 put the 7 from the gas 0.56 eV (77%) too low, the 5 splittings on the surface 0.29 eV (31%) too low and the 3 recombinations 0.28 eV (22%) too high. In rev-vdW-DF2, 29 differences between them of over 0.2 eV (0.87 on average) were 58% off, and 86% had the right sign. So rev-vdW-DF2 missed our pass mark (0.2 eV and 25%, with differences under 50% off and 85% right in sign). RPBE met it. Trends between faces are barely tested. No measured case had a halogen, a precursor or a large ligand, or was on Mo or a silicide.", "Against 9 binding energies of H, O and small molecules on Ru, Rh and Ir, derived from measurements, the mean absolute error was 0.33 eV (29% of the mean size) in rev-vdW-DF2, 0.49 (43%) in r²SCAN+rVV10, 0.33 (29%) in optB88-vdW and 0.29 (25%) in RPBE. In rev-vdW-DF2, all of them were too strong. RPBE's error is mostly that of NH₃ and two alkanes, which it binds too weakly or not at all. In rev-vdW-DF2, 7 differences between them of over 0.2 eV (0.61 on average) were 25% off, and 100% had the right sign. So rev-vdW-DF2 missed our pass mark (0.2 eV and 25%, with differences under 50% off and 85% right in sign). Trends between faces are barely tested. No measured case had a halogen, a precursor or a large ligand, or was on Mo or a compound."], "this_network": {"fragments": 48, "steps": {"with a saddle": 65, "with an estimated top": 2, "dropped, since a fragment of theirs falls apart by itself": 2}, "layers": 9}, "how_steps_are_given": "Each functional's list is the reaction energy and the barrier (electronic, in eV), and log10 of the rate constant per second at 200, 300 and 400 °C. All are for the bare face, and count from reactants that lie apart, so crowding changes them. A rate is the constant times each reactant's coverage, and a landing's is for one site at its dose's pressure. The bonds and the prefactor are rev-vdW-DF2's, and the prefactor goes with the electronic barrier at 300 °C. The lists of fastest steps rank only scissions, chosen transfers and desorption, and not additions or most other reverse steps, which may be faster.", "cycle": {"simulation": "rev-vdW-DF2's at 400 °C", "outcome": "etching", "route": "A closed route for one unit of film, which doesn't run at any useful rate. It's pieced together from the commonest steps in any of that simulation's cycles, with a preference for taking up a co-reactant and for ordinary by-products.", "net": {"reaction": "ZrF4(g) + 4 SiHCl3(g) + 4 H2(g) → ZrSi2(s) + 2 SiF2(g) + 12 HCl(g)", "electronic energy, and free energy at 200, 300 and 400 °C with each gas at 1 bar, in eV": {"rev-vdW-DF2": [11.43, 7.86, 7.15, 6.43], "r²SCAN+rVV10": [12.62, 9.05, 8.33, 7.62], "optB88-vdW": [12.17, 8.6, 7.89, 7.17], "RPBE": [11.36, 7.79, 7.08, 6.37]}, "agreement": "The functionals agree on the sign at 300 °C, where they differ by up to 1.25 eV, or 16% of its mean size."}, "doses": [{"dose": "ZrF4", "sum": "3 ZrSi2(s) + ZrF4(g) → 4 ZrSi(s) + 2 SiF2(g)", "steps": [{"step": "ZrF4(g) → ZrF4*", "rev-vdW-DF2": [-1.19, 0.0, 3.8, 3.8, 3.7], "r²SCAN+rVV10": [-1.5, 0.0, 3.5, 3.7, 3.7], "optB88-vdW": [-1.26, 0.0, 3.8, 3.8, 3.7], "RPBE": [0.11, 0.11, -2.5, -2.0, -1.7]}, {"step": "ZrSi2(s) → ZrSi(s) + Si*", "times": "3", "reaction_energy_eV": {"rev-vdW-DF2": -0.1, "r²SCAN+rVV10": -0.19, "optB88-vdW": -0.13, "RPBE": -0.17}}, {"step": "ZrF4* + Si* → ZrF3* + SiF*", "note": "Its top is the highest of several saddles.", "rev-vdW-DF2": [-0.22, 0.71, 6.6, 7.9, 8.9], "r²SCAN+rVV10": [-0.24, 0.77, 5.9, 7.4, 8.4], "optB88-vdW": [-0.09, 0.69, 6.9, 8.1, 9.0], "RPBE": [-0.49, 0.35, 10.5, 11.1, 11.6], "bonds_at_the_saddle": "Zr–F 2.08 Å, F–Si 1.99 Å", "log10_prefactor": 14.2}, {"step": "ZrF3* → ZrF2* + F*", "rev-vdW-DF2": [0.29, 0.96, 2.8, 4.6, 5.8], "r²SCAN+rVV10": [0.25, 1.03, 2.0, 3.9, 5.2], "optB88-vdW": [0.35, 0.97, 2.7, 4.5, 5.7], "RPBE": [0.26, 0.88, 3.6, 5.3, 6.4], "bonds_at_the_saddle": "Zr–F 2.28 Å", "log10_prefactor": 13.0}, {"step": "ZrF2* → ZrF* + F*", "rev-vdW-DF2": [0.24, 0.83, 4.0, 5.5, 6.6], "r²SCAN+rVV10": [0.23, 0.89, 3.3, 5.0, 6.1], "optB88-vdW": [0.26, 0.82, 4.1, 5.6, 6.6], "RPBE": [0.22, 0.68, 5.6, 6.8, 7.7], "bonds_at_the_saddle": "Zr–F 2.66 Å", "log10_prefactor": 12.8}, {"step": "ZrF* → Zr* + F*", "rev-vdW-DF2": [0.88, 1.68, -5.7, -2.5, -0.4], "r²SCAN+rVV10": [0.84, 1.74, -6.3, -3.1, -0.8], "optB88-vdW": [0.91, 1.68, -5.7, -2.6, -0.4], "RPBE": [1.07, 1.78, -6.7, -3.4, -1.1], "bonds_at_the_saddle": "Zr–F 2.95 Å", "log10_prefactor": 12.3}, {"step": "Si* + F* → SiF*", "rev-vdW-DF2": [-0.03, 1.05, 1.7, 3.6, 5.0], "r²SCAN+rVV10": [0.0, 1.29, -0.9, 1.5, 3.2], "optB88-vdW": [0.04, 1.11, 1.0, 3.0, 4.5], "RPBE": [-0.17, 1.09, 1.2, 3.2, 4.7], "bonds_at_the_saddle": "F–Si 2.22 Å", "log10_prefactor": 12.8}, {"step": "SiF* + F* → SiF2*", "times": "2", "rev-vdW-DF2": [0.26, 0.86, 3.6, 5.2, 6.4], "r²SCAN+rVV10": [0.24, 1.02, 1.9, 3.8, 5.1], "optB88-vdW": [0.18, 0.82, 4.0, 5.6, 6.6], "RPBE": [0.15, 0.88, 3.4, 5.0, 6.2], "bonds_at_the_saddle": "Si–F 2.25 Å", "log10_prefactor": 12.8}, {"step": "SiF2* → SiF2(g)", "times": "2", "rev-vdW-DF2": [2.09, 2.09, -4.5, -0.8, 1.7], "r²SCAN+rVV10": [2.57, 2.57, -9.6, -5.0, -1.8], "optB88-vdW": [2.03, 2.03, -3.9, -0.3, 2.2], "RPBE": [1.71, 1.71, -0.5, 2.5, 4.5], "log10_prefactor": 17.5}, {"step": "Zr* → Zr(s)", "reaction_energy_eV": {"rev-vdW-DF2": 0.42, "r²SCAN+rVV10": 0.54, "optB88-vdW": 0.37, "RPBE": 0.44}}, {"step": "Zr(s) + Si* → ZrSi(s)", "reaction_energy_eV": {"rev-vdW-DF2": -1.66, "r²SCAN+rVV10": -1.79, "optB88-vdW": -1.59, "RPBE": -1.61}}]}, {"dose": "SiHCl3", "sum": "4 ZrSi(s) + 4 SiHCl3(g) → 4 ZrSi2(s) + 4 HCl(g) + 8 Cl*", "steps": [{"step": "SiHCl3(g) → SiHCl3*", "times": "4", "rev-vdW-DF2": [-0.39, 0.0, 4.8, 4.8, 4.7], "r²SCAN+rVV10": [-0.39, 0.0, 4.8, 4.8, 4.8], "optB88-vdW": [-0.47, 0.0, 4.8, 4.8, 4.8], "RPBE": [0.29, 0.29, -1.7, -1.0, -0.4]}, {"step": "SiHCl3* → SiCl3* + H*", "times": "4", "rev-vdW-DF2": [-1.28, 0.14, 10.7, 10.9, 11.1], "r²SCAN+rVV10": [-1.43, 0.2, 10.1, 10.4, 10.6], "optB88-vdW": [-1.21, 0.2, 10.0, 10.4, 10.6], "RPBE": [-0.96, 0.38, 8.1, 8.8, 9.3], "bonds_at_the_saddle": "Si–H 1.60 Å", "log10_prefactor": 12.2}, {"step": "SiCl3* → SiCl2* + Cl*", "times": "4", "rev-vdW-DF2": [-0.67, 0.3, 9.2, 9.7, 10.1], "r²SCAN+rVV10": [-0.72, 0.5, 7.1, 8.0, 8.6], "optB88-vdW": [-0.58, 0.37, 8.4, 9.1, 9.6], "RPBE": [-0.63, 0.5, 7.1, 8.0, 8.6], "bonds_at_the_saddle": "Cl–Si 2.75 Å", "log10_prefactor": 12.4}, {"step": "SiCl2* → SiCl* + Cl*", "times": "4", "rev-vdW-DF2": [-0.87, 0.21, 10.0, 10.4, 10.7], "r²SCAN+rVV10": [-0.89, 0.34, 8.7, 9.3, 9.8], "optB88-vdW": [-0.77, 0.26, 9.5, 10.0, 10.3], "RPBE": [-0.78, 0.3, 9.1, 9.6, 10.0], "bonds_at_the_saddle": "Si–Cl 2.30 Å", "log10_prefactor": 12.3}, {"step": "SiCl* → Cl* + Si*", "times": "4", "rev-vdW-DF2": [-0.39, 0.64, 5.8, 7.0, 7.8], "r²SCAN+rVV10": [-0.43, 0.83, 3.8, 5.3, 6.4], "optB88-vdW": [-0.43, 0.59, 6.3, 7.4, 8.2], "RPBE": [-0.15, 0.93, 2.7, 4.4, 5.6], "bonds_at_the_saddle": "Si–Cl 2.58 Å", "log10_prefactor": 12.6}, {"step": "ZrSi(s) + Si* → ZrSi2(s)", "times": "4", "reaction_energy_eV": {"rev-vdW-DF2": 0.1, "r²SCAN+rVV10": 0.19, "optB88-vdW": 0.13, "RPBE": 0.17}}, {"step": "Cl* + H* → HCl*", "times": "4", "rev-vdW-DF2": [2.0, 2.05, -7.4, -3.5, -0.8], "r²SCAN+rVV10": [2.19, 2.24, -9.5, -5.3, -2.3], "optB88-vdW": [1.99, 2.03, -7.3, -3.4, -0.7], "RPBE": [1.85, 1.85, -5.8, -2.2, 0.3], "bonds_at_the_saddle": "Cl–H 1.30 Å", "log10_prefactor": 14.5}, {"step": "HCl* → HCl(g)", "times": "4", "rev-vdW-DF2": [0.23, 0.23, 12.6, 12.9, 13.1], "r²SCAN+rVV10": [0.24, 0.24, 12.5, 12.8, 13.0], "optB88-vdW": [0.25, 0.25, 12.5, 12.8, 13.0], "RPBE": [-0.18, 0.0, 13.0, 13.1, 13.1], "log10_prefactor": 15.0}]}, {"dose": "H2", "sum": "4 H2(g) + 8 Cl* → 8 HCl(g)", "steps": [{"step": "H2(g) → H2*", "times": "4", "rev-vdW-DF2": [-0.14, 0.0, 4.8, 4.7, 4.7], "r²SCAN+rVV10": [-0.17, 0.0, 5.1, 5.0, 4.9], "optB88-vdW": [-0.11, 0.0, 4.4, 4.4, 4.5], "RPBE": [0.06, 0.06, 2.6, 2.9, 3.2]}, {"step": "H2* → 2 H*", "times": "4", "rev-vdW-DF2": [-0.97, 0.32, 10.5, 10.9, 11.2], "r²SCAN+rVV10": [-1.15, 0.31, 10.7, 11.1, 11.3], "optB88-vdW": [-0.96, 0.37, 10.1, 10.5, 10.9], "RPBE": [-0.93, 0.36, 10.1, 10.6, 10.9], "bonds_at_the_saddle": "H–H 1.20 Å", "log10_prefactor": 13.8}, {"step": "Cl* + H* → HCl*", "times": "8", "values": "as above"}, {"step": "HCl* → HCl(g)", "times": "8", "values": "as above"}]}]}, "competing_reactions": {"fastest_steps_of_each_reactant_and_ligand": {"ZrF4*": [{"step": "ZrF4* → ZrF3* + F*", "note": "Its top isn't a converged saddle, but is held where a learned potential's was.", "rev-vdW-DF2": [-0.19, 0.49, 8.8, 9.7, 10.3], "r²SCAN+rVV10": [-0.24, 0.51, 8.5, 9.5, 10.2], "optB88-vdW": [-0.13, 0.49, 8.7, 9.7, 10.3], "RPBE": [-0.32, 0.0, 13.0, 13.1, 13.1], "log10_prefactor": 14.0}, {"step": "ZrF4* + Si* → ZrF3* + SiF*", "values": "as above"}, {"step": "ZrF4* → ZrF4(g)", "rev-vdW-DF2": [1.19, 1.19, 5.4, 7.4, 8.8], "r²SCAN+rVV10": [1.5, 1.5, 2.1, 4.7, 6.5], "optB88-vdW": [1.26, 1.26, 4.7, 6.9, 8.4], "RPBE": [-0.11, 0.0, 13.0, 13.1, 13.1], "log10_prefactor": 17.9}], "SiHCl3*": [{"step": "SiHCl3* → SiHCl3(g)", "rev-vdW-DF2": [0.39, 0.39, 12.3, 12.9, 13.1], "r²SCAN+rVV10": [0.39, 0.39, 12.2, 12.8, 13.1], "optB88-vdW": [0.47, 0.47, 11.4, 12.1, 12.6], "RPBE": [-0.29, 0.0, 13.0, 13.1, 13.1], "log10_prefactor": 16.2}, {"step": "SiHCl3* → SiCl3* + H*", "values": "as above"}, {"step": "SiHCl3* → SiHCl2* + Cl*", "rev-vdW-DF2": [-1.59, 0.3, 9.0, 9.5, 9.9], "r²SCAN+rVV10": [-1.7, 0.34, 8.5, 9.1, 9.6], "optB88-vdW": [-1.49, 0.35, 8.4, 9.1, 9.5], "RPBE": [-1.22, 0.54, 6.4, 7.4, 8.1], "bonds_at_the_saddle": "Si–Cl 2.09 Å", "log10_prefactor": 12.1}], "H2*": [{"step": "H2* → H2(g)", "rev-vdW-DF2": [0.14, 0.14, 13.0, 13.1, 13.1], "r²SCAN+rVV10": [0.17, 0.17, 13.0, 13.1, 13.1], "optB88-vdW": [0.11, 0.11, 13.0, 13.1, 13.1], "RPBE": [-0.06, 0.0, 13.0, 13.1, 13.1], "log10_prefactor": 14.3}, {"step": "H2* → 2 H*", "values": "as above"}, {"step": "H2* + F* → HF* + H*", "rev-vdW-DF2": [0.62, 1.14, 1.2, 3.2, 4.7], "r²SCAN+rVV10": [0.63, 1.21, 0.4, 2.6, 4.1], "optB88-vdW": [0.67, 1.16, 1.0, 3.1, 4.5], "RPBE": [0.54, 1.12, 1.4, 3.4, 4.8], "bonds_at_the_saddle": "H–H 0.86 Å, H–F 1.42 Å", "log10_prefactor": 13.2}]}, "the_precursor_alone": {"about": "One dose and purge of the precursor on the clean face at 400 °C, in rev-vdW-DF2's simulation.", "gases_given_off_less_taken_up_per_nm2": {"SiF2(g)": 0.015, "ZrF4(g)": -0.012}, "left_on_each_nm2": {"Si*": 4.9}, "one_of_its_routes": "2 ZrSi2(s) + ZrF4(g) → 3 ZrSi(s) + SiF2(g) + 2 F*", "steps": [{"step": "ZrF4(g) → ZrF4*", "values": "as above"}, {"step": "ZrF4* + Si* → ZrF3* + SiF*", "values": "as above"}, {"step": "ZrF3* → ZrF2* + F*", "values": "as above"}, {"step": "ZrF2* → ZrF* + F*", "values": "as above"}, {"step": "ZrF* → Zr* + F*", "values": "as above"}, {"step": "SiF* + F* → SiF2*", "values": "as above"}, {"step": "SiF2* → SiF2(g)", "values": "as above"}, {"step": "Zr* → Zr(s)", "values": "as above"}, {"step": "ZrSi2(s) → ZrSi(s) + Si*", "times": "3", "values": "as above"}, {"step": "1/2 Zr(s) + Si* → 1/2 ZrSi2(s)", "times": "2", "reaction_energy_eV": {"rev-vdW-DF2": -0.78, "r²SCAN+rVV10": -0.8, "optB88-vdW": -0.73, "RPBE": -0.72}}]}, "by_thermodynamics": {"about": "Each reactant's most favourable overall reaction by itself or with the film, whatever its rate, among the calculated solids and this network's gases, by rev-vdW-DF2's free energy at 300 °C.", "ZrF4": {"reaction": "ZrF4(g) → ZrF4(s)", "electronic energy, and free energy at 200, 300 and 400 °C with each gas at 1 bar, in eV": {"rev-vdW-DF2": [-1.95, -0.85, -0.63, -0.42], "r²SCAN+rVV10": [-2.63, -1.52, -1.31, -1.09], "optB88-vdW": [-2.24, -1.14, -0.93, -0.71], "RPBE": [-0.47, 0.64, 0.85, 1.06]}, "agreement": "The functionals disagree on the sign at 300 °C, where they differ by up to 2.16 eV, or 232% of its mean size."}, "SiHCl3": {"reaction": "3/4 ZrSi2(s) + SiHCl3(g) → 5/2 Si(s) + 3/4 ZrCl4(g) + 1/2 H2(g)", "electronic energy, and free energy at 200, 300 and 400 °C with each gas at 1 bar, in eV": {"rev-vdW-DF2": [-0.47, -0.63, -0.66, -0.7], "r²SCAN+rVV10": [-0.46, -0.63, -0.66, -0.69], "optB88-vdW": [-0.73, -0.9, -0.93, -0.96], "RPBE": [-0.57, -0.73, -0.76, -0.8]}, "agreement": "The functionals agree on the sign at 300 °C, where they differ by up to 0.27 eV, or 36% of its mean size."}, "H2": "none"}, "decomposition_in_the_gas": {"method": "Single points in Gaussian bases in our DFT code, on PBE0-D3(BJ) structures, for the single steps that a search with the learned potential OrbMol-v2 found likeliest. Saddles have transition-state theory's rates, and bonds that break without one a ceiling, from rejoining at every collision. The rates are for 10 Pa of the vapour in 100 Pa of N2, and are forward ones alone, so less is lost where the products rejoin. Surfaces, chains and routes of several steps aren't counted, and can be far faster. Against 5 measured rates of silanes' and aluminium alkyls' eliminations at high pressure, the rates were off by a mean factor of 18.1 in ωB97M-V, 19.8 in PBE0-D3(BJ) and 86.0 in r²SCAN-D4. As free-energy barriers, in ωB97M-V, 8 differences between them of over 0.2 eV (0.68 on average) were 29% off, and 100% had the right sign. So ωB97M-V missed our pass mark (tenfold, with differences under 50% off and 85% right in sign). No transition metal's rate was checked, nor the slowing at low pressure. These rates aren't in the simulation.", "ZrF4": {"fastest_at_400_°C": "ZrF4 → ZrF3 + F", "log10 of a ceiling on the calculated channels' forward rate per second at 200, 300 and 400 °C": {"ωB97M-V": [-54.4, -41.9, -33.3], "PBE0-D3(BJ)": [-52.9, -40.7, -32.3], "r²SCAN-D4": [-54.2, -41.8, -33.2], "ωB97M(2)": [-54.0, -41.6, -33.0], "CCSD(T)": [-54.4, -41.8, -33.2]}, "notes_on_the_results": {"doubts": ["The splitting of Zr2F8 isn't counted as decomposition. In ωB97M-V, 6.75% of the formula units in 10 Pa are single ZrF4 at 100 °C, and 100% at 400 °C. The total lacks their reactions with each other, and the oligomers' own channels."]}}, "SiHCl3": {"fastest_at_400_°C": "SiHCl3 → SiCl2 + HCl", "log10 of the calculated channels' forward rate per second at 200, 300 and 400 °C": {"ωB97M-V": [-18.0, -12.5, -8.6], "PBE0-D3(BJ)": [-16.2, -11.0, -7.4], "r²SCAN-D4": [-15.6, -10.5, -7.0], "ωB97M(2)": [-18.8, -13.1, -9.2], "CCSD(T)": [-18.4, -12.8, -8.9]}}, "H2": {"fastest_at_400_°C": "H2 → 2 H", "log10 of a ceiling on the calculated channels' forward rate per second at 200, 300 and 400 °C": {"ωB97M-V": [-39.8, -31.6, -25.8], "PBE0-D3(BJ)": [-38.0, -30.1, -24.5], "r²SCAN-D4": [-39.4, -31.3, -25.6], "ωB97M(2)": [-39.8, -31.6, -25.8], "CCSD(T)": [-40.2, -31.9, -26.1]}}}}, "simulated_growth": {"about": "Simulated every 25 °C. Growth is the metal's atoms a nm² in the last cycle, and counts from 0.15. It's unlimited, as in chemical vapour deposition, if it's over 30 or if a dose of the precursor by itself still deposits over a quarter as much after 200 to 1,900 s of it, on the shared steps, which lack any traps or routes that this cycle's add. That deposit may then still be changing, by tenfold or more. What one reactant deposits otherwise is named at about that share, and etching is a net loss of the metal. Such rates assume an endless supply of gas. Self-limited growth needn't be saturated, since the cycle may clear the residues that stop a reactant by itself. A window is where growth is self-limited, the metal's share of the deposit is within 9 at.% of the film's, the precursor doesn't go on depositing with its residues, and no foreign solid is named. One is named only if it's favoured at the end of every dose (in unlimited growth, of the precursor's), among the elements and the incomplete set of compounds, nearly all binary, that were calculated. The face also has to hold over one atom a nm² of each of its foreign elements, even if only in whole ligands, so a solid may be favoured within a window too. Of several, the one that gains most for each of its atoms is named, though another may be more stable. All four functionals put every checked deposition from a halide, a carbonyl or RuO4 too far uphill, by about half of its enthalpy's mean size, so a lack of growth, or etching, may be false even where they agree.", "doubt": "In rev-vdW-DF2 ZrF4's dose is over 10,000 times its vapour pressure at 50 to 225 °C, so it would probably just condense there. The model doesn't let it, so any growth there may be false. In rev-vdW-DF2 at 375 °C a dose converts or removes nearly all of the main solid in the one layer within reach, so with a deeper reach it might go on. Near or below the simulated amounts of Cl*, DFT's layers rebuild the face or react, so their saturation is unsure, and a real face may go on reacting.", "rev-vdW-DF2": {"outcomes": {"50 °C": "no growth of ZrSi2, with solid ZrF4 favoured", "75 °C": "no growth of ZrSi2", "100 to 275 °C": "no growth of ZrSi2, with solid ZrCl3 favoured", "300 to 350 °C": "etching", "375 °C": "etching; a dose converts or removes nearly all of the main solid within reach, so the amounts may depend on that assumed depth", "400 to 450 °C": "etching", "475 to 650 °C": "etching; a dose converts or removes nearly all of the main solid within reach, so the amounts may depend on that assumed depth"}, "°C": [100, 150, 200, 250, 300, 350, 400], "Zr in a cycle": [0, 0, 0, -0.035, -0.15, -0.47, -1.2], "Si in a cycle": [0, 0, -0.036, -0.07, -0.31, -0.95, -2.4], "Zr from the precursor alone": [0, 0, 0, 0, 0, 0.0075, 0.005], "still_changing_in_the_last_cycle": "225 °C", "where_the_film_loses_almost_only_Si,_which_can't_last": "175 to 200 °C", "at_275_°C_where_the_cycles_give_no_growth": {"left_on_each_nm2": {"Cl*": 3.6, "Si*": 0.096, "ZrF*": 0.076}}}, "r²SCAN+rVV10": {"outcomes": {"50 to 125 °C": "no growth of ZrSi2, with solid ZrF4 favoured", "150 to 325 °C": "no growth of ZrSi2, with solid ZrCl3 favoured", "350 to 425 °C": "no growth of ZrSi2", "450 to 500 °C": "etching", "525 to 650 °C": "etching; a dose converts or removes nearly all of the main solid within reach, so the amounts may depend on that assumed depth"}, "°C": [100, 150, 200, 250, 300, 350, 400], "Zr in a cycle": [0, 0, 0, 0, 0.0075, 0.022, -0.074], "Si in a cycle": [0, 0, 0, -0.0068, 0.0075, 0.022, -0.15], "Zr from the precursor alone": [0, 0, 0, 0, 0.0054, 0, 0], "still_changing_in_the_last_cycle": "300 °C", "at_400_°C_where_the_cycles_give_no_growth": {"left_on_each_nm2": {"Cl*": 2.2, "Si*": 1.1}}}, "optB88-vdW": {"outcomes": {"50 °C": "no growth of ZrSi2, with solid ZrF4 favoured", "75 to 275 °C": "no growth of ZrSi2, with solid ZrCl3 favoured", "300 to 450 °C": "etching", "475 to 650 °C": "etching; a dose converts or removes nearly all of the main solid within reach, so the amounts may depend on that assumed depth"}, "°C": [100, 150, 200, 250, 300, 350, 400], "Zr in a cycle": [0, 0, 0, -0.046, -0.23, -0.61, -1.4], "Si in a cycle": [0, 0, -0.052, -0.091, -0.46, -1.2, -2.7], "Zr from the precursor alone": [0, 0, 0, 0, 0.0071, 0.025, 0.01], "still_changing_in_the_last_cycle": "225 °C", "where_the_film_loses_almost_only_Si,_which_can't_last": "175 to 200 °C", "at_275_°C_where_the_cycles_give_no_growth": {"left_on_each_nm2": {"Cl*": 3.3, "ZrF*": 0.25, "Si*": 0.18}}}, "RPBE": {"outcomes": {"50 to 650 °C": "no growth of ZrSi2"}, "°C": [100, 150, 200, 250, 300, 350, 400], "Zr in a cycle": [0, 0, 0, 0, 0, 0, 0.0077], "Si in a cycle": [0, 0, 0, 0, 0, 0, 0.0076], "Zr from the precursor alone": [0, 0, 0, 0, 0, 0, 0.0053], "still_changing_in_the_last_cycle": "425 to 450 °C", "at_400_°C_where_the_cycles_give_no_growth": {"left_on_each_nm2": {"Si*": 4.1}, "most_limiting_step": "None was confirmed. Making SiF2* → SiF2(g) ten times faster both ways raises the growth a few cycles later from 0.0074 to 0.03, the most of 17 tried that pile up no residue, but that gain fades. Over the last 20 of 200 more cycles the mean growth is -0.00028 with that haste, and 0.0024 without. No other step was followed so long."}}, "rev-vdW-DF2, if every adsorbate crowds every other": {"50 to 500 °C": "no growth of ZrSi2", "525 °C": "etching", "550 to 650 °C": "etching; a dose converts or removes nearly all of the main solid within reach, so the amounts may depend on that assumed depth"}, "rev-vdW-DF2, if a metal atom can join or leave the film with one halogen, as at a kink": {"50 °C": "no growth of ZrSi2, with solid ZrF4 favoured", "75 °C": "no growth of ZrSi2", "100 to 250 °C": "no growth of ZrSi2, with solid ZrCl3 favoured", "275 °C": "no growth of ZrSi2", "300 to 400 °C": "etching", "425 to 650 °C": "etching; a dose converts or removes nearly all of the main solid within reach, so the amounts may depend on that assumed depth"}}, "one_simulated_cycle": {"about": "Cycle 6 of rev-vdW-DF2's simulation at 400 °C, on each nm². Only the largest amounts are given.", "doses": [{"dose": "ZrF4", "gases_given_off_less_taken_up": {"SiF2(g)": 0.23, "ZrF4(g)": -0.12}, "left_after_its_purge": {"Si*": 6.5}, "change_in_solids": {"ZrSi(s)": 0.47, "ZrSi2(s)": -0.36}}, {"dose": "SiHCl3", "gases_given_off_less_taken_up": {"SiCl2(g)": 12, "SiHCl3(g)": -9.8, "H2(g)": 4.9, "ZrCl4(g)": 1.2, "HCl(g)": 0.14}, "left_after_its_purge": {"Si*": 5.4, "Cl*": 0.6}, "change_in_solids": {"ZrSi(s)": -1.4, "ZrSi2(s)": 0.24}}, {"dose": "H2", "gases_given_off_less_taken_up": {"HCl(g)": 0.23, "H2(g)": -0.11, "ZrCl4(g)": 0.089}, "left_after_its_purge": {"Si*": 6.5}, "change_in_solids": {"ZrSi2(s)": -1.1, "ZrSi(s)": 0.98}}]}, "simulated_window_up_to_400_°C": {"rev-vdW-DF2": "none", "r²SCAN+rVV10": "none", "optB88-vdW": "none", "RPBE": "none", "agreement": "No functional has one.", "rev-vdW-DF2, if every adsorbate crowds every other": "none", "rev-vdW-DF2, if a metal atom can join or leave the film with one halogen, as at a kink": "none"}}